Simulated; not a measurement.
{"formula": "Sr3Nb2O8", "space_group": "R-3m", "property": "point defect", "of": {"defect": "Sr vacancy", "site": ["Sr", "6c", 0, 0, 0.1945]}, "method": {"name": "r²SCAN supercell at one k-point, searched from several starting structures in PBEsol, corrected for its size, and set against HSE06's band edges", "program": "VASP 6.6.1, with our DFT code for the band edges and the permittivity, and pydefect 0.10.1 for the correction", "known_error": "This sort of defect wasn't checked systematically, but donors' levels deeper than 0.1 eV were 0.4 eV from measured ones on average, and anion vacancies' 0.6 eV; formation energies were 0.5 eV off for Schottky and Frenkel pairs, nearly all in halides, and a like calculation of neutral oxygen vacancies was 0.8 eV off."}, "notes": ["Charges from +2 to −2 were calculated, in a supercell of 52 atoms whose images lie 9.6 Å apart. There, at one mean-value k-point, away from Γ, VASP relaxed 13 defect structures with PBEsol, and then, with r²SCAN, the best at each charge that the defect held. A relaxation stops, often at its first step in the second functional, once it is predicted to gain under 4 meV more in the first or 8 meV in the second, and that gain is counted. One that runs out of steps may have up to 50 meV left. The size correction (after Kumagai and Oba) uses a static permittivity taken as 9 to 95 by axis. In our DFT code's perturbation theory with r²SCAN a polar vibration is imaginary, at 37i cm⁻¹, so the crystal has no static permittivity of its own, and that vibration is taken as real and very soft. Of two sites it is on the one that is lowest at a charge of −2, by 1.38 eV in PBEsol. Its other charges were started only there, and on another site its levels may differ.", "The remaining notes are on the crystal's structure and ground state.", "In a wide-gap oxide of Ti, V, Nb, Ta, Mo or W, the gap in r²SCAN is typically 0 to 15% below the measured edge of absorption, by our tests."], "caution": "Some of these results are doubtful; see the notes after them.", "structure": {"cell": {"a": 5.927, "c": 20.098}, "sites": [["Sr", "3a", 0, 0, 0], ["Sr", "6c", 0, 0, 0.1945], ["Nb", "6c", 0, 0, 0.404], ["O", "6c", 0, 0, 0.3131], ["O", "18h", 0.1629, 0.8371, 0.1008]], "relaxed_in": "r²SCAN", "starting_structure": "a calculated one from the Alexandria database"}, "values": {"stable_charges": null, "transition_levels": null, "formation_energy_with_fermi_level_at_valence_band_top_eV": null, "formation_energy_with_fermi_level_in_mid_gap_eV": null}, "ground_state": {"method": "r²SCAN", "program": "our DFT code", "energy_above_hull_meV_per_atom": 62, "magnetic_order": "none"}, "notes_on_the_results": {"notes": ["By its imaginary polar vibration the perfect crystal would distort at 0 K, and these numbers are for the undistorted form.", "The band edges are HSE06's, by our DFT code, 5.8 eV apart. Aligned by the mean electrostatic potential, HSE06's valence-band top lies 0.71 eV below r²SCAN's, and its conduction-band bottom 0.11 eV above r²SCAN's, whose gap is 5.01 eV with the supercell's settings. Unless it is said below, a deep level stays put while those edges move, so its depth changes by that edge's shift.", "The defect's levels aren't settled, since at a charge of 0, −1 and −2 the whole cell rearranged. Started from the same rearrangement, the perfect supercell falls by 1.15 eV in PBEsol, so at the search's rough settings the crystal itself isn't stable.", "The study goes on without counting those runs of the defect, so none of the numbers below is settled. That leaves no calculated state at a charge of 0, though one there may be stable. It may lie far lower, so any formation energy below may be far too high, and any charge beyond those that were calculated is a guess. Started from the distortion around one of the defect's states, the perfect supercell falls by 0.77 eV in PBEsol, and each state's energy may hold a gain of that kind. As the Fermi level rises through the gap, the defect's charge goes from 0 to −1, then −2. (0/−1) isn't settled: at a charge of 0, a state that holds its hole may be missing. (−1/−2) lies 1.40 eV above the valence-band top and 4.42 eV below the conduction-band bottom: its hole traps itself on a single O (one with 1 Nb neighbour). That comes from the closed shell's own orbital, counted from the band edge, which avoids the self-interaction that spreads such a carrier. This level moves with that edge, so HSE06's shift is no part of its depth. It isn't known whether the defect can turn positive.", "At a charge of −2, its 4 nearest O (at first 2.38 to 2.52 Å away) move by up to 0.1 Å outwards and 0.3 Å inwards. At a charge of −1 the defect has the trapped hole. 72% of its orbital is on one O, with 11% on another O nearby. The first O's bond to Nb, of 1.83 Å, lengthens by 0.12 Å.", "Formation energy, not settled: 0.73 eV with the Fermi level in mid-gap (5.13 eV or less at the valence-band top and −5.10 eV at the conduction-band bottom), under the conditions of growth that favour the defect most, with a chemical potential, counted from the element at 0 K, of −5.00 eV for Sr, in equilibrium with O₂ gas at 1000 K and 1 bar, solid Sr₄Nb₂O₉ from the Materials Project and solid Sr₅Nb₄O₁₅ from the Materials Project. Under the conditions that favour it least, it costs 3.41 eV more. Where the energy is below zero, the defect would form until it had moved the Fermi level. These energies put the crystal 62 meV per atom above its competing phases of other formulas, so it is taken as level with them, which narrows the chemical potentials' range or fixes them.", "At a charge of −1 the defect can capture an electron from the conduction-band bottom, which frees 4.42 eV. Its luminescence isn't settled, since its levels aren't, so these numbers are only for information. The atoms then move, by 3.5 amu^½ Å in mass-weighted distance, and give 1.29 eV to phonons, so the emission peaks at 3.13 eV. Of that relaxation, 0.73 eV is the correction for the cell's size, mostly for the ions' polarisation beyond it. The motion and its forces are only those within the cell. By the forces that set off that motion, the phonons' mean energy is 70 meV, and so the Huang–Rhys factor is 19. That makes the band 0.71 eV wide at half its height in the cold, and 0.76 eV at 300 K. The two states' parabolas cross 1.9 eV up, which is the classical barrier to capture without light. Any error in HSE06's gap passes into these energies.", "At a charge of +2, 0, −1 and −2 at least one starting structure didn't settle, or rearranged the whole cell, and is left out. At a charge of 0 or above, the vacancy's holes can bond the anions around it in many ways. So further starting structures brought those anions together, or moved one towards the empty site. The most promising new structures, if any, were also relaxed in r²SCAN, and count where it finds them clearly lower. A still lower one isn't ruled out.", "These further numbers aren't settled. States at a charge of 0, −1 and −2 aren't counted, since the whole cell rearranged. If they are counted, then by r²SCAN's own states, at 0, −1 and −2, without the trapped one, (0/−2) lies 1.55 eV above the valence-band top, the metastable (0/−1) lies 2.07 eV above the valence-band top and the uncounted state at a charge of −1 misses being stable by 0.52 eV. A rearranged cell's energy may include the 1.15 eV that the perfect supercell gains too. The formation energy in mid-gap is then −0.16 eV, under the conditions of growth that favour the defect most."]}, "run_times": {"this_property": ["Our DFT code, r²SCAN single point (13 atoms, 4×4×4 k-mesh): 6 s on 4 vCPUs (Intel Xeon 6975P-C).", "Our DFT code, HSE06 single point with band energies (13 atoms, 25 k-points, bands at 2 k-points): 27 s on 16 vCPUs (AMD EPYC).", "Our DFT code, r²SCAN single point with band energies (13 atoms, 108 k-points, bands at 4 k-points): 13 s on 4 vCPUs (Intel Xeon Platinum 8259CL).", "Our DFT code, r²SCAN DFPT Γ-point phonons, permittivity and Born charges with their ground state (13 atoms, 4×4×4 k-mesh, further k-points of its own for the field's response): 18 s on 16 vCPUs (AMD EPYC).", "pydefect, finite-size charge corrections, 19 runs: 2 to 6 s each on 4 vCPUs (AMD EPYC), summing to 65 s.", "Its runs, timed or not, include those on the perfect crystal, and any on an element, but not those behind its hull of competing phases."]}}